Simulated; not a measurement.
{"formula": "ScAlO3", "space_group": "Pnma", "property": "point defect", "of": {"defect": "interstitial H"}, "method": {"name": "DD-RSH-CAM supercell at one k-point, with the atoms held where r²SCAN left them after a search in PBEsol, and corrected for its size", "program": "VASP 6.6.1, with our DFT code for the band gap and the permittivities, and pydefect 0.10.1 for the correction", "known_error": "Hydrogen's levels were 0.13 eV from measured ones on average in eight semiconductors, though in wide gaps it came out deep where a shallow state is also seen."}, "notes": ["Charges from +1 to −1 were calculated, in a supercell of 80 atoms whose images lie 9.9 Å apart. There, at one mean-value k-point, away from Γ, VASP relaxed twelve defect structures with PBEsol, and then, with r²SCAN, the best at each charge that the defect held. A relaxation stops, often at its first step in the second functional, once it is predicted to gain under 4 meV more in the first or 8 meV in the second, and that gain is counted. One that runs out of steps may have up to 50 meV left. The size correction (after Kumagai and Oba) uses a static permittivity of 16 to 20 by axis.", "Only its likeliest places were calculated, so a lower one may have been missed. Only the nearest neighbours are listed, so longer bonds may be left out.", "In our tests on nine oxides of Zn, Cd or main-group metals, DD-RSH-CAM's gap was always wider than the measured one, by 0.7 eV on average. So this gap may be too wide, and levels may lie nearer one edge or both than is given.", "The remaining notes are on the crystal's structure and ground state.", "The gap in r²SCAN is typically 20 to 30% too narrow, by our tests."], "structure": {"cell": {"a": 5.223, "b": 7.211, "c": 4.929}, "sites": [["Sc", "4c", 0.0695, 0.25, 0.4784], ["Al", "4a", 0, 0, 0], ["O", "4c", 0.4555, 0.25, 0.6208], ["O", "8d", 0.1947, 0.5617, 0.6915]], "relaxed_in": "r²SCAN", "starting_structure": "a measured one from the Crystallography Open Database"}, "values": {"host_band_gap_eV": 8.24, "stable_charges": [1, -1], "transition_levels": [{"charges": "+1/-1", "above_valence_band_eV": 5.83, "below_conduction_band_eV": 2.41}]}, "ground_state": {"method": "r²SCAN", "program": "our DFT code", "energy_above_hull_meV_per_atom": 15, "magnetic_order": "none"}, "notes_on_the_results": {"notes": ["VASP then ran DD-RSH-CAM on three of the defect's structures and on the perfect cell, with the atoms held. Those are the states that were stable in r²SCAN or might become so, and the hybrid hasn't tested any other charge. The valence-band top is the perfect cell's highest level, moved by r²SCAN's step from its k-point to the true top, and the gap of 8.2 eV is DD-RSH-CAM's by our DFT code. DD-RSH-CAM's share of exact exchange falls from 100% at short range to 24% at long range, which is the inverse of the crystal's electronic permittivity, and is half way between at 0.3 Å.", "As the Fermi level rises through the gap, the defect's charge goes from +1 to −1. (+1/−1) lies 5.83 eV above the valence-band top and 2.41 eV below the conduction-band bottom. It takes more than one electron at once (negative U), and there the charge 0 lies 1.11 eV higher.", "Counting from the valence-band top, the study from r²SCAN's energies, in HSE06's gap of 6.6 eV, has (+1/−1) at 4.72 eV. That puts (+1/−1) 1.85 eV below HSE06's conduction-band bottom.", "At a charge of +1, it has 1 O at 0.99 Å. At a charge of −1, it has 2 Sc at 1.70 to 1.82 Å and 2 O at 1.88 to 1.95 Å."]}, "run_times": {"this_property": ["Our DFT code, r²SCAN DFPT permittivity and Born charges with their ground state (20 atoms, 72 k-points, further k-points of its own for the field's response): 7 s on 16 vCPUs (AMD EPYC).", "Our DFT code, RPA@r²SCAN dielectric matrix at one q-point with its ground state (20 atoms, 4 k-points, 774 empty bands, 150 eV screening cutoff): 13 s on 16 vCPUs (AMD EPYC).", "Our DFT code, DD-RSH-CAM single point (20 atoms, 36 k-points): 30 s on 16 vCPUs (AMD EPYC).", "Our DFT code, DD-RSH-CAM's screened stand-in single point with band energies (20 atoms, 36 k-points, bands at 4 k-points): 59 s on 16 vCPUs (AMD EPYC).", "Our DFT code, r²SCAN single point (20 atoms, 72 k-points): 7 s on 4 vCPUs (AMD EPYC).", "Our DFT code, HSE06 single point with band energies (20 atoms, 36 k-points, bands at 4 k-points): 47 s on 16 vCPUs (AMD EPYC).", "Our DFT code, r²SCAN single point with band energies (20 atoms, 96 k-points, bands at 4 k-points): 13 s on 4 vCPUs (AMD EPYC).", "Our DFT code, r²SCAN DFPT Γ-point phonons, permittivity and Born charges with their ground state (20 atoms, 72 k-points, further k-points of its own for the field's response): 28 s on 16 vCPUs (AMD EPYC).", "pydefect, finite-size charge corrections, 14 runs: 2 to 3 s each on 4 vCPUs (AMD EPYC), summing to 31 s.", "Its runs, timed or not, include those on the perfect crystal, and the semilocal search for the defect's structures."]}}